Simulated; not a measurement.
{"formula": "Rb4AgI2Br", "space_group": "P2/m", "property": "effective masses", "method": {"name": "r²SCAN+rVV10 without spin–orbit coupling or phonons, as the bare bands' conductivity masses, averaged over each edge's carriers at 300 K", "program": "The DFT code and BoltzTraP2 26.3.1", "known_error": "In our tests against HSE06 with spin–orbit coupling, r²SCAN's mean masses were 8% off for the electrons of 12 semiconductors and 13% off for the holes of nine, which were mostly too light."}, "notes": ["A carrier's mass is the harmonic mean over directions.", "The distance to the next band is the least at one k-point, among the states within 0.1 eV of the edge.", "Values are capped at 50 mₑ. A heavier mass is only rough, and the interpolation's noise can make it far too light.", "Coordinates of k are in the reciprocal axes of the conventional cell.", "The remaining notes are on the crystal's structure and ground state.", "r²SCAN+rVV10 puts Cu's and Ag's filled d levels too high, so such a compound's gap is typically 1 to 2 eV too narrow, and can close."], "values": {"electron_mass_mₑ": 0.75, "electron_masses_by_direction_mₑ": {"along b": 0.36, "at 16° from a": 1.1, "at 16° from the normal to the ab plane": 3.4}, "electron_density_of_states_mass_mₑ": 1.3, "effective_density_of_conduction_states_at_300_K_per_cm3": 3.8e+19, "conduction_bottom_at": "zone-boundary point k = (0, 0.5, 0)", "distance_to_the_next_conduction_band_eV": 0.69, "hole_mass_mₑ": 2.4, "hole_masses_by_direction_mₑ": {"along b": 0.89, "at 5° from a": 11, "at 5° from the normal to the ab plane": "over 50"}, "hole_density_of_states_mass_mₑ": 5.0, "effective_density_of_valence_states_at_300_K_per_cm3": 2.8e+20, "valence_top_at": "zone-boundary point k = (0, 0.5, 0)", "distance_to_the_next_valence_band_eV": 1.84}, "structure": {"cell": {"a": 8.751, "b": 5.036, "c": 8.772, "beta": 109.28}, "sites": [["Rb", "2m", 0.2357, 0, 0.7403], ["Rb", "2n", 0.2398, 0.5, 0.2522], ["Ag", "1a", 0, 0, 0], ["I", "1e", 0.5, 0.5, 0], ["I", "1g", 0.5, 0, 0.5], ["Br", "1f", 0, 0.5, 0.5]], "relaxed_in": "r²SCAN+rVV10", "starting_structure": "a calculated one from the Alexandria database"}, "ground_state": {"method": "r²SCAN+rVV10", "program": "dft", "energy_above_hull_meV_per_atom": 83, "magnetic_order": "none"}, "notes_on_the_results": {"notes": ["Holes, whose edge lies at the zone-boundary point k = (0, 0.5, 0): 0.89 mₑ along b, 10.9 at 5° from a and 100 at 5° from the normal to the ab plane, with a harmonic mean of 2.44. Their density-of-states mass, with all bands and valleys, is 4.97 mₑ. At the edge's own wavevector, the next band lies 2.05 eV lower. Among the states within 0.1 eV of the edge, that vertical distance falls to about 1.84 eV."]}, "run_times": {"this_property": ["r²SCAN+rVV10 single point with band energies, 6 runs (8 atoms, 32 k-points): from 9 s (bands at 46 k-points) to 23 s (bands at 320 k-points) on 16 vCPUs (Intel Xeon), summing to 84 s.", "r²SCAN+rVV10 single point with band energies (8 atoms, 32 k-points, bands at 1 k-point): 11 s on 4 vCPUs (Intel Xeon).", "BoltzTraP2, band interpolation and Boltzmann transport (8 atoms, 3 bands, 745 irreducible k-points): 24 s on 4 vCPUs (Intel Xeon).", "Together these used 25 vCPU-minutes."]}}